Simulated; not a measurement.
{"series": "Ni(CH2CHCH2)2* → Ni(CH2CHCH2)(CH2CCH2)* + H* on δ-Ni₂Si(100)", "what_changes": "the layer that covers the face", "about": "These values are gathered from the members' own records, and the series may have further members that aren't given here. A pair of members is compared in the methods that have both. The methods disagree on it if two put it in opposite orders, each by more than any stated margin, and it's otherwise too close to tell if one is within that margin. Signs are counted likewise. A percentage is null where the mean size is within the margin. Agreement between methods doesn't show that they're right.", "quantities": [{"quantity": "the top above the free molecule, in eV", "methods_and_checks": ["Plane-wave PAW DFT. rev-vdW-DF2 made the structures and vibrations, from starts that learned potentials proposed, and r²SCAN+rVV10, optB88-vdW and RPBE are single points on those structures. optB88-vdW is close kin to rev-vdW-DF2, so their agreement shows little. RPBE has no dispersion, so it binds large fragments too weakly, to the slab and to each other. A star marks what is adsorbed. Energies are electronic, with no zero-point energy unless they say so. PET-MAD ran with D3 dispersion. A covered cell keeps its whole layer, and no barrier to getting through that is counted. Against 15 barriers of small molecules on Ru, Rh, Ir and NiAl, derived from measurements (three are those of functionals that match molecular beams, one of them RPBE), the mean absolute error was 0.41 eV (46% of the mean size) in rev-vdW-DF2, 0.50 (55%) in r²SCAN+rVV10, 0.35 (39%) in optB88-vdW and 0.16 (18%) in RPBE. On average rev-vdW-DF2 put the 7 from the gas 0.56 eV (77%) too low, the 5 splittings on the surface 0.29 eV (31%) too low and the 3 recombinations 0.28 eV (22%) too high. In rev-vdW-DF2, 29 differences between them of over 0.2 eV (0.87 on average) were 58% off, and 86% had the right sign. So rev-vdW-DF2 missed our pass mark (0.2 eV and 25%, with differences under 50% off and 85% right in sign). RPBE met it. Trends between faces are barely tested. No measured case had a halogen, a precursor or a large ligand, or was on Mo or a silicide. That check is of clean faces. Among spectators only two values were checked, water's binding among O on Ru and CO's barrier to burning among O on Rh (with 0.44 of a layer, against the measured 0.5), and the mean absolute error was 0.18 eV (20% of the mean size) in rev-vdW-DF2, 0.33 (37%) in r²SCAN+rVV10, 0.18 (21%) in optB88-vdW and 0.27 (30%) in RPBE. These are too few for a pass."], "members": [{"member": "none", "rev-vdW-DF2": -2.07, "r²SCAN+rVV10": -2.4, "optB88-vdW": -1.87, "RPBE": -0.24}, {"member": "CH2CHCH2*, 3 in the cell, or 2.9 a nm²", "note": "Its own record lists doubts. ", "rev-vdW-DF2": 0.39, "r²SCAN+rVV10": 0.07, "optB88-vdW": 0.47, "RPBE": 2.63}, {"member": "N(CH3)2*, 3 in the cell, or 2.9 a nm²", "note": "Its own record lists doubts. ", "rev-vdW-DF2": -0.6, "r²SCAN+rVV10": -1.02, "optB88-vdW": -0.39, "RPBE": 1.83}, {"member": "I*, 5 in the cell, or 4.8 a nm²", "note": "Its own record lists doubts. ", "r²SCAN+rVV10": 0.27, "optB88-vdW": 0.57, "RPBE": 3.21}, {"member": "Cl*, 6 in the cell, or 5.7 a nm²", "note": "Its own record lists doubts. ", "rev-vdW-DF2": -0.55, "r²SCAN+rVV10": -0.87, "optB88-vdW": -0.56, "RPBE": 1.8}, {"member": "CH3*, 7 in the cell, or 6.7 a nm²", "note": "Its own record lists doubts. ", "rev-vdW-DF2": 0.68, "r²SCAN+rVV10": 0.52, "optB88-vdW": 0.52, "RPBE": 2.17}, {"member": "H*, 8 in the cell, or 7.6 a nm²", "note": "Its own record lists doubts. ", "rev-vdW-DF2": -1.38, "r²SCAN+rVV10": -1.68, "optB88-vdW": -1.33, "RPBE": 0.4}, {"member": "SiCl*, 9 in the cell, or 8.6 a nm²", "note": "Its own record lists doubts. ", "rev-vdW-DF2": 4.17, "r²SCAN+rVV10": 4.55, "optB88-vdW": 4.03, "RPBE": 6.42}, {"member": "Si*, 14 in the cell, or 13.4 a nm²", "note": "Its own record lists doubts.", "rev-vdW-DF2": -1.31, "r²SCAN+rVV10": -1.58, "optB88-vdW": -1.36, "RPBE": 0.25}, {"member": "Ni*, 24 in the cell, or 22.9 a nm²", "note": "On the lowest proposed path DFT couldn't converge this step's saddle, so the barrier is only an estimate, which may be too high or too low. Its own record lists doubts.", "rev-vdW-DF2": -2.7, "r²SCAN+rVV10": -2.87, "optB88-vdW": -2.54, "RPBE": -0.72}]}]}